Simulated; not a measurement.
{"formula": "TbCu4Au", "space_group": "F-43m", "property": "surface energy and work function", "of": {"face": "(1 1 0)", "termination": "half a plane of Cu, with TbCu2Au at 1.26 Å beneath it as cut"}, "method": {"name": "r²SCAN on a slab", "program": "our DFT code", "known_error": "In our r²SCAN tests, work functions were 0.2 eV too low on average and up to 0.7 (37 faces of 16 crystals), and five elements' mean surface energies within 21% of measurement; compounds' are untested."}, "notes": ["The surface stress is rough: in our test on one face of a metal, it went from 0.8 to 1.9 N/m with the mesh and the thickness.", "The cut leaves half of one plane on each side, and a face that ends in a whole plane can have very different values.", "The cut breaks 22.7 Cu–Au (2.93 Å), 17.0 Cu–Cu (2.48 Å), 17.0 Tb–Cu (2.93 Å) and 5.7 Tb–Au (3.06 Å) bonds per nm², for the two new faces together.", "The slab is bare and stoichiometric. A learned potential (PET-OMat) chose its cut and starting positions, from which r²SCAN relaxed it. A reconstruction may have been missed, and no other thickness was tried.", "The values leave out spin–orbit coupling.", "The remaining notes are on the crystal's structure and ground state.", "Tb is calculated as trivalent, with its 4f electrons held in the core, so their moment and levels are left out. Its PAW file is pslibrary's, regenerated with an added f projector that was set by agreement with VASP.", "The ground state's values with spin–orbit coupling are our DFT code's without it, plus the changes that VASP finds in r²SCAN, since our DFT code can't add it with our PAW files that hold 4f electrons in the core."], "structure": {"cell": {"a": 7.065}, "sites": [["Tb", "4a", 0, 0, 0], ["Cu", "16e", 0.624, 0.624, 0.624], ["Au", "4c", 0.25, 0.25, 0.25]], "relaxed_in": "r²SCAN", "starting_structure": "a calculated one from the Materials Project", "slab": {"atoms": 30, "thickness_A": 12.5, "surface_cell": {"a": 5.0, "b": 7.07, "gamma": 90.0}}}, "values": {"surface_energy_J_per_m2": 1.65, "work_function_eV": 4.16, "tensile_surface_stress_averaged_over_directions_N_per_m": 1.3, "outer_atoms_move_out_from_slab_middle_A": {"Cu": -0.17}}, "ground_state": {"method": "r²SCAN", "program": "our DFT code", "energy_above_hull_meV_per_atom": 0, "magnetic_order_without_4f_moments": "none"}, "notes_on_the_results": {"notes": ["Another cut of this face gives 1.64 J/m², as the mean of its two sides."]}, "run_times": {"this_property": ["The learned potential PET-OMat, first guess at the structure, which DFT may not use (6 atoms): 9 s on 4 vCPUs (AMD EPYC).", "The learned potential PET-OMat, screening and relaxations of candidate slabs, 3 runs (at most 112 atoms): from 52 s (1 face) to 3.9 min (7 faces) on 16 vCPUs, summing to 5.8 min.", "Our DFT code, r²SCAN relaxation in a fixed cell, 7 runs (cell with vacuum): from 27 s (24 atoms, 64 k-points, 4 steps) to 1.9 min (48 atoms, 32 k-points, 4 steps) on 16 vCPUs (AMD EPYC), summing to 6.7 min.", "Our DFT code, r²SCAN single point, 9 runs: from 31 s (24 atoms, 121 k-points, cell with vacuum) to 92 s (48 atoms, 66 k-points, cell with vacuum) on 16 vCPUs (AMD EPYC), summing to 8.9 min.", "Our DFT code, r²SCAN single point, 3 runs (6 atoms): from 75 s (1,936 k-points) to 3.1 min (2,288 k-points) on 4 vCPUs (AMD EPYC), summing to 6.0 min.", "Together these used 6.1 vCPU-hours.", "These runs were for 7 cuts of its faces together."]}}